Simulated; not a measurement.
{"formula": "CeCr2Al20", "space_group": "Fd-3m", "property": "plasma frequency and Fermi velocity", "method": {"name": "r²SCAN", "program": "The DFT code and BoltzTraP2 26.3.1", "known_error": "In our tests on 28 metals, its plasma frequencies missed the measured ones by 13% in the median and were mostly too high, most of all in the magnets Fe and FeSn, at 1.7 and 2.6 times the measured."}, "notes": ["BoltzTraP2 interpolated the bands from 3654 irreducible k-points. The sums over the Fermi surface are at 300 K, without spin–orbit coupling. The plasma frequency is Drude's, unscreened. All electrons are taken to have one mean free path λ, which isn't calculated. Correlations that make electrons heavier are left out.", "These are the figures of the magnetic order that is given, and can change much with that order.", "Where Ce's 4f states lie at the Fermi level, their correlation can make the real velocity and plasma frequency far lower.", "The remaining notes are on the crystal's structure and ground state.", "r²SCAN leaves the 4f electron of trivalent Ce at the Fermi level, which can make an insulator a metal. A partly filled 4f shell has several states in r²SCAN, and a calculation can end in one that is up to 0.1 eV per atom above the lowest.", "r²SCAN can give a metal moments that are too large, or that the real one lacks, and can choose the wrong order."], "values": {"plasma_frequency_eV": 2.7, "rms_fermi_velocity_1e5_m_per_s": 3.11, "resistivity_times_mean_free_path_1e-16_ohm_m2": 23.4, "spin_polarisation_of_current_percent": -12}, "structure": {"origin_choice": 2, "cell": {"a": 14.375}, "sites": [["Ce", "8a", 0.125, 0.125, 0.125], ["Cr", "16d", 0.5, 0.5, 0.5], ["Al", "16c", 0, 0, 0], ["Al", "48f", 0.4894, 0.125, 0.125], ["Al", "96g", 0.0584, 0.0584, 0.3263]], "relaxed_in": "r²SCAN", "starting_structure": "a measured one from the Crystallography Open Database"}, "ground_state": {"method": "r²SCAN", "program": "dft", "energy_above_hull_meV_per_atom": 0, "magnetic_order": "ferromagnetic"}, "notes_on_the_results": {"notes": ["The mean plasma frequency is 1.79 eV for the majority spin and 2.02 eV for the minority spin, which add in squares. In these sums the two spins have 0.26 and 0.21 states per eV and atom, with root-mean-square velocities of 2.76 and 3.49 × 10⁵ m/s. With one relaxation time, the current's spin polarisation is 12%, in favour of the minority spin."]}, "run_times": {"this_property": ["r²SCAN single point with band energies, 31 runs (46 atoms, 5×5×5 k-mesh, spin-polarised): from 80 s (bands at 10 k-points) to 6.1 min (bands at 320 k-points) on 16 vCPUs (AMD EPYC), summing to 2.0 h.", "BoltzTraP2, band interpolation and Boltzmann transport, 7 runs (46 atoms): from 6 s (33 bands, 10 irreducible k-points) to 75 s (35 bands, 1,330 irreducible k-points) on 4 vCPUs (AMD EPYC), summing to 2.5 min.", "BoltzTraP2, band interpolation and Boltzmann transport (46 atoms, 35 bands, 3,654 irreducible k-points): 5.3 min on 32 vCPUs (Intel Xeon).", "Together these used 35 vCPU-hours."]}}